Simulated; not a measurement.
{"material": "amorphous C₅₃H₁₉Si₁₉O₉ at 2.348 g/cm³", "family": "covalent amorphous films", "design": {"base": "C", "second": "Si", "second_percent": 19, "third": "O", "third_percent": 9, "fourth": "H", "fourth_percent": 19, "packing": 89}, "nominal_atomic_percent": {"C": 53.0, "H": 19.0, "O": 9.0, "Si": 19.0}, "method": "Learned potentials (NEPs) cooled 6 melts of about 116 atoms (starting temperature 4000 K) at 8.8 to 140 K/ps, at the design's density. Of several coolings of each, the amorphous one of lowest energy was annealed by the learned potential PET-MAD. The amorphous ones were 4 from NEP89. r²SCAN+rVV10 then relaxed each glass's atoms at 0 K. Springs hindered gas molecules from forming while it was hot, and where there is Si they also hinder any O from bonding to C or H. The density is an input. So fast a quench leaves far more dangling bonds than a real film has, and the composition may really crystallise or unmix. VASP then calculated the cells in r²SCAN+rVV10 at one k-point, without spin. A learned potential proposes how the ions follow a strain or a field, and directions in which it slides are pinned. That can leave one cell's modulus a fifth too high. The moduli are Voigt's averages, an upper bound. Neighbours are counted within 0.4 Å of the sum of their covalent radii but not across four-membered rings, and their means are over the atoms other than hydrogen. The mean bond length averages each kind of bond's median, and leaves out bonds to hydrogen. The formation energy is from the elements' crystals and molecules, with no correction. The electrons' responses are plain r²SCAN's. The spectrum is of independent electrons on a finer mesh, with the empty bands raised by HSE06's shift. The index is at 633 nm, from ε∞ in a finite field, with that spectrum's dispersion.", "check_against_measurements": {"summary": "Against measurements on deposited films, at their measured densities, this method's mean error, and its root-mean-square error in a change, were: Young's modulus 15% high and 31% (9 cases, and 4 with no value); index 31% high and 76% (10 cases, and 7 with no value); dielectric constant κ 4% low and 23% (13 cases, and 1 with no value). Over amorphous materials of all sorts, they were 1% high and 2% for 50 bond lengths, and 1% high and 13% for 53 coordination numbers. The index did no better than predicting no change. No formation energy or thermal conductivity was compared.", "properties": {"Young's modulus": {"bar": "missed, with an error in a change of 31%, against a bar of 22% and 143% for predicting no change", "least_change_taken_as_resolved": "37%"}, "dielectric constant κ": {"bar": "missed, with an error in a change of 23%, against a bar of 15% and 40% for predicting no change", "least_change_taken_as_resolved": "27%"}, "mean bond length": {"bar": "missed, with an error in a change of 2.7% among films, against a bar of 2% and 22% for predicting no change", "least_change_taken_as_resolved": "4%"}, "mean coordination number": {"bar": "missed, with an error in a change of 13% (15% among films), against a bar of 10% and 69% for predicting no change", "least_change_taken_as_resolved": "17%"}}, "failed": {"refractive index": "an error in a change of 76%, against a bar of 3.5% and 18% for predicting no change"}}, "density_g_per_cm3": {"mean": 2.348, "standard_error": 0.0, "cells": 4}, "youngs_modulus_gpa": {"mean": 172.458, "standard_error": 8.219, "cells": 4}, "mean_coordination": {"mean": 3.382, "standard_error": 0.021, "cells": 4}, "mean_bond_length_angstrom": {"mean": 1.673, "standard_error": 0.008, "cells": 4}, "formation_energy_ev_per_atom": {"mean": -0.093, "standard_error": 0.023, "cells": 4}, "pressure_gpa": {"mean": 2.54, "standard_error": 0.994, "cells": 4}, "neighbours": {"C": {"C": {"number": 2.408, "median_distance_angstrom": 1.461}, "H": {"number": 0.314, "median_distance_angstrom": 1.095}, "Si": {"number": 0.665, "median_distance_angstrom": 1.893}}, "H": {"C": {"number": 0.875, "median_distance_angstrom": 1.095}, "Si": {"number": 0.136, "median_distance_angstrom": 1.486}}, "O": {"Si": {"number": 2.049, "median_distance_angstrom": 1.64}}, "Si": {"C": {"number": 1.852, "median_distance_angstrom": 1.893}, "H": {"number": 0.136, "median_distance_angstrom": 1.486}, "O": {"number": 0.955, "median_distance_angstrom": 1.64}, "Si": {"number": 1.045, "median_distance_angstrom": 2.322}}}, "notes_on_the_results": {"remarks": ["2 of the 6 melts ended with crystallites or stacked layers, and are left out.", "Cell 3 gave no response to a field. Its ε∞ was very uneven or far too large, as a level in the gap can make it, and is left out.", "Cell 4 gave no response to a field. Its gap in r²SCAN is under 0.25 eV, which is too narrow for a finite field.", "HSE06's highest filled and lowest empty levels at Γ, which may be a defect's, lie 0.55, 0.48 eV apart in the cells. It puts the six levels on each side of the gap 0.50 eV further apart, on average, than r²SCAN does."]}, "run_times": ["melt and quenches on learned NEPs in LAMMPS, and an anneal on PET-MAD-S 1.6, 6 runs (115 to 117 atoms): 3,484 to 8,275 s each on 4 vCPUs (AMD EPYC, Intel Xeon).", "r²SCAN+rVV10 relaxation in VASP, 4 runs (115 to 117 atoms): 325 to 1,298 s each on 16 vCPUs (AMD EPYC, Intel Xeon).", "r²SCAN response to a field in VASP (115 atoms): 1,921 s on 16 vCPUs (AMD EPYC).", "a step, with no result: 5,799 s on 16 vCPUs (AMD EPYC).", "r²SCAN+rVV10 force constants in VASP (115 atoms): 992 s on 16 vCPUs (AMD EPYC).", "r²SCAN+rVV10 elastic constants in VASP, 4 runs (115 to 117 atoms): 648 to 1,112 s each on 16 vCPUs (AMD EPYC, Intel Xeon).", "HSE06 levels in VASP, 2 runs (115 to 117 atoms): 166 to 167 s each on 16 vCPUs (AMD EPYC, Intel Xeon).", "r²SCAN optical spectrum in VASP, 2 runs (115 to 117 atoms): 472 to 477 s each on 16 vCPUs (AMD EPYC, Intel Xeon).", "r²SCAN response to a field in VASP, with no result: 86 s on 16 vCPUs (AMD EPYC)."]}